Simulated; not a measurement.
{"material": "Nb on diamond(110)", "family": "contacts to diamond", "design": {"semiconductor": "diamond", "face": "(110)", "contact": "Nb", "termination": null}, "name": "Nb on diamond(110)", "semiconductor": "diamond", "semiconductor_face": "(110)", "contact": "Nb", "contact_structure": "bcc", "contact_space_group": "Im-3m", "spin": "none, so any magnetic order is left out", "terminating_element": null, "segregated_element": null, "method": "Periodic cells of alternating semiconductor and contact, each with two interfaces and its own orientation of the contact, which takes the strain. The learned potential PET-MAD chose each cell's endings and arrangement. Our DFT code then relaxed all but the semiconductor's middle in r²SCAN (PAW, 480 eV). A barrier joins r²SCAN's Fermi level to the bulk's HSE06 band edges through the electrostatic potential in that middle, with spin–orbit coupling in the valence edge. It and the interface energy are means of the cell's two interfaces. The interface energy is against the bulk semiconductor and the strained contact, whose strain energy is the learned potential's, at the chemical potentials given, which are in the middle of any range that is left free, and against the pure element for any added atoms. That with no reservoir has each cell at the potentials that favour it least, of those that the two crystals allow. A relaxation has settled once its forces are under 0.12 eV/Å and the next step promises under 0.03 eV, or once they are under 0.35 eV/Å and two steps have gained under 0.03 eV.", "check_against_measurements": {"summary": "This method failed its comparison with measurements on such contacts. Against published hole barriers of 38 contacts on bare or terminated diamond, it was 0.62 eV off (root mean square), and 0.31 eV too high on average. The difference between two contacts or terminations was 0.66 eV off, which ties with the 0.67 eV of predicting none. Compounds and interface energies are unchecked. That comparison came before terminated faces were made to keep their order, and a rerun of most of those cases was no better. The calculated gap is 5.30 eV, against a measured 5.47 (as quoted by Baumann and Nemanich, Journal of Applied Physics 83, 2072, 1998). So these values are this method's, and aren't known to be a real contact's.", "properties": {}}, "notes": ["every interface is clean and at 0 K; the search lets the outer 3 to 4 Å of each crystal mix, which for a reactive metal can take up most or all of the contact, as that may be only 11 Å thick", "the search is short and can miss the lowest arrangement, and the barriers have no image lowering or band bending", "the k-mesh is shifted to leave out the zone's centre, so states at a band's very edge aren't sampled; a negative barrier means that the Fermi level lies in the band, and its size is rough", "VASP supplied the band edges' small steps from the k-mesh to the true extrema, and the spin–orbit shift"], "electron_barrier_eV": 4.32, "hole_barrier_eV": 0.98, "hse06_band_gap_eV": 5.3, "interface_energy_J_per_m2": 2.97, "interface_energy_with_no_reservoir_J_per_m2": 2.97, "values_are": "means over the cells", "cells_without_a_result": 0, "barrier_standard_error_eV": 0.08, "barrier_standard_error_is": "from the 0.14 eV by which such a contact's cells usually scatter", "chemical_potentials_against_the_elements_eV": {"C": 0.0, "Nb": 0.0}, "cells": [{"contact_face": "(110)", "contact_strains_percent": [3.8, -4.0], "area_angstrom2": 53.8, "formula": "C180Nb42", "electron_barrier_eV": 4.22, "hole_barrier_eV": 1.08, "interface_energy_J_per_m2": 2.8, "k_mesh": [4, 4, 1], "largest_force_eV_per_angstrom": 0.192, "relaxation_settled": true, "thickest_mixed_layer_angstrom": 0.0, "contact_atoms": 42, "contact_atoms_over_3.6_angstrom_from_the_semiconductors": 28, "structure_from_the_learned_potential": {"lattice_angstrom": [[0.0, 7.121, 0.0], [-7.553, -3.561, 0.0], [2.35, 2.783, 33.387]], "species": ["Nb", "Nb", "Nb", "Nb", "Nb", "Nb", "Nb", "Nb", "Nb", "Nb", "Nb", "Nb", "Nb", "Nb", "C", "C", "C", "C", "C", "C", "C", "C", "C", "C", "C", "C", "C", "C", "C", "C", "C", "C", "C", "C", "C", "C", "C", "C", "C", "C", "C", "C", "C", "C", "C", "C", "C", "C", "C", "C", "C", "C", "C", "C", "C", "C", "C", "C", "C", "C", "C", "C", "C", "C", "C", "C", "C", "C", "C", "C", "C", "C", "C", "C", "C", "C", "C", "C", "C", "C", "C", "C", "C", "C", "C", "C", "C", "C", "C", "C", "C", "C", "C", "C", "C", "C", "C", "C", "C", "C", "C", "C", "C", "C", "C", "C", "C", "C", "C", "C", "C", "C", "C", "C", "C", "C", "C", "C", "C", "C", "C", "C", "C", "C", "C", "C", "C", "C", "C", "C", "C", "C", "C", "C", "C", "C", "C", "C", "C", "C", "C", "C", "C", "C", "C", "C", "C", "C", "C", "C", "C", "C", "C", "C", "C", "C", "C", "C", "C", "C", "C", "C", "C", "C", "C", "C", "C", "C", "C", "C", "C", "C", "C", "C", "C", "C", "C", "C", "C", "C", "C", "C", "C", "C", "C", "C", "C", "C", "C", "C", "C", "C", "C", "C", "Nb", "Nb", "Nb", "Nb", "Nb", "Nb", "Nb", "Nb", "Nb", "Nb", "Nb", "Nb", "Nb", "Nb", "Nb", "Nb", "Nb", "Nb", "Nb", "Nb", "Nb", "Nb", "Nb", "Nb", "Nb", "Nb", "Nb", "Nb"], "cartesian_positions_angstrom": [[-3.524, -1.086, -13.846], [-0.268, 5.539, -13.842], [-6.786, -0.558, -13.77], [-4.556, 1.45, -13.775], [-2.456, 3.487, -13.771], [-1.332, 0.961, -13.77], [-5.67, 4.006, -13.717], [-1.896, 5.789, -11.43], [-5.149, -0.914, -11.38], [-6.194, 1.807, -11.379], [-2.861, 1.126, -11.315], [-0.923, 3.336, -11.311], [-4.025, 3.647, -11.278], [-7.311, -2.749, -11.274], [-7.537, 2.633, -9.47], [-3.783, -1.742, -9.474], [-2.511, 2.658, -9.455], [-1.254, 1.792, -9.458], [-6.286, -1.739, -9.424], [-5.042, 2.63, -9.425], [-3.778, 1.81, -9.419], [-7.545, -0.912, -9.422], [-2.52, -0.902, -9.403], [-1.25, 5.356, -9.404], [-5.035, -0.907, -9.323], [-6.288, 1.794, -9.323], [-3.78, 4.44, -8.214], [-1.255, 0.878, -8.211], [-2.516, 3.575, -8.211], [-7.543, 3.57, -8.209], [-5.036, 3.565, -8.199], [-6.282, -2.677, -8.197], [-2.515, 0.017, -8.192], [-1.256, 4.437, -8.19], [-3.772, 0.888, -8.181], [-7.549, 0.006, -8.183], [-5.028, 0.016, -8.152], [-6.29, 0.875, -8.152], [-3.766, -1.786, -6.93], [-1.262, 1.774, -6.926], [-0.009, 6.228, -6.93], [-2.518, 2.672, -6.934], [-2.514, -0.886, -6.926], [-3.77, 1.774, -6.915], [-1.263, 5.331, -6.916], [-5.032, 2.662, -6.926], [-6.294, -1.784, -6.913], [-7.558, -0.893, -6.923], [-5.027, -0.894, -6.905], [-6.301, 1.778, -6.903], [-2.523, 3.554, -5.668], [0.0, 7.115, -5.665], [-3.78, 4.445, -5.666], [-2.517, -0.008, -5.661], [-1.26, 0.882, -5.664], [-5.033, 3.544, -5.667], [-3.777, 0.88, -5.658], [-1.261, 4.435, -5.663], [-6.289, -2.682, -5.661], [-7.55, -0.007, -5.66], [-5.038, -0.009, -5.652], [-6.294, 0.889, -5.652], [-2.522, 2.67, -4.407], [-3.773, 1.772, -4.406], [-2.514, -0.892, -4.403], [-3.773, -1.78, -4.409], [-1.263, 5.331, -4.41], [-0.008, 6.226, -4.404], [-6.298, -1.785, -4.407], [-1.262, 1.78, -4.407], [-5.03, 2.665, -4.4], [-7.555, -0.892, -4.403], [-5.037, -0.894, -4.397], [-6.296, 1.781, -4.403], [0.0, 0.0, -3.147], [-1.259, 4.451, -3.147], [0.0, 3.561, -3.147], [-1.259, 0.89, -3.147], [-5.036, 3.561, -3.147], [-6.294, 0.89, -3.147], [-5.036, 0.0, -3.147], [-6.294, -2.67, -3.147], [-2.518, 3.561, -3.147], [-3.777, 0.89, -3.147], [-2.518, 0.0, -3.147], [-3.777, 4.451, -3.147], [-6.294, -1.78, -1.888], [0.0, 6.231, -1.888], [-6.294, 1.78, -1.888], [0.0, 2.67, -1.888], [-3.777, -1.78, -1.888], [-5.036, 2.67, -1.888], [-3.777, 1.78, -1.888], [-5.036, -0.89, -1.888], [-1.259, 5.341, -1.888], [-2.518, 2.67, -1.888], [-1.259, 1.78, -1.888], [-2.518, -0.89, -1.888], [-5.036, 0.0, -0.629], [-6.294, -2.67, -0.629], [-5.036, 3.561, -0.629], [-6.294, 0.89, -0.629], [-2.518, 0.0, -0.629], [-3.777, 4.451, -0.629], [-2.518, 3.561, -0.629], [-3.777, 0.89, -0.629], [0.0, 0.0, -0.629], [-1.259, 4.451, -0.629], [0.0, 3.561, -0.629], [-1.259, 0.89, -0.629], [-3.777, 1.78, 0.629], [-5.036, -0.89, 0.629], [-3.777, -1.78, 0.629], [-5.036, 2.67, 0.629], [-1.259, 1.78, 0.629], [-2.518, -0.89, 0.629], [-1.259, 5.341, 0.629], [-2.518, 2.67, 0.629], [-6.294, -1.78, 0.629], [-7.553, 2.67, 0.629], [-6.294, 1.78, 0.629], [-7.553, -0.89, 0.629], [-2.518, 3.561, 1.888], [-3.777, 0.89, 1.888], [-2.518, 0.0, 1.888], [-3.777, 4.451, 1.888], [0.0, 3.561, 1.888], [-1.259, 0.89, 1.888], [0.0, 0.0, 1.888], [-1.259, 4.451, 1.888], [-5.036, 0.0, 1.888], [-6.294, -2.67, 1.888], [-5.036, 3.561, 1.888], [-6.294, 0.89, 1.888], [-1.259, 5.341, 3.147], [-2.518, 2.67, 3.147], [-1.259, 1.78, 3.147], [-2.518, -0.89, 3.147], [-6.294, 1.78, 3.147], [-7.553, -0.89, 3.147], [-6.294, -1.78, 3.147], [-7.553, 2.67, 3.147], [-3.777, 1.78, 3.147], [-5.036, -0.89, 3.147], [-3.777, -1.78, 3.147], [-5.036, 2.67, 3.147], [-7.549, -3.561, 4.397], [-1.258, 0.893, 4.399], [-2.516, -0.0, 4.404], [-6.293, -2.661, 4.407], [-5.041, 3.56, 4.405], [-3.783, 4.453, 4.414], [-1.259, 4.452, 4.406], [-3.776, 0.89, 4.407], [-7.552, 0.005, 4.407], [-5.031, -0.003, 4.411], [-2.521, 3.567, 4.409], [-6.286, 0.889, 4.412], [-1.266, 1.782, 5.647], [0.005, 6.23, 5.648], [-2.511, -0.892, 5.664], [-6.295, -1.77, 5.668], [-5.03, 2.677, 5.668], [-1.257, 5.335, 5.666], [-7.558, -0.886, 5.662], [-6.286, 1.783, 5.673], [-3.77, 5.347, 5.673], [-3.775, 1.777, 5.668], [-2.521, 2.676, 5.673], [-5.034, -0.891, 5.672], [-1.258, 0.876, 6.892], [-7.55, -3.547, 6.895], [-2.519, 0.007, 6.919], [-6.294, -2.669, 6.922], [-3.776, 0.878, 6.931], [-5.038, 3.577, 6.934], [-1.252, 4.435, 6.939], [0.001, 3.57, 6.936], [-6.294, 0.88, 6.949], [-3.781, 4.449, 6.948], [-2.521, 3.576, 6.952], [-5.032, 0.012, 6.947], [-1.26, 1.8, 8.06], [-0.002, 6.215, 8.063], [-3.775, 1.799, 8.138], [-5.042, 2.658, 8.143], [-2.509, -0.917, 8.152], [-6.302, -1.746, 8.154], [-1.248, 5.381, 8.159], [-0.012, 2.632, 8.16], [-3.774, -1.765, 8.197], [-5.033, -0.902, 8.192], [-6.305, 1.82, 8.207], [-2.51, 2.635, 8.211], [-6.538, 0.083, 10.011], [-2.27, 4.365, 10.013], [-5.378, -2.444, 10.046], [-3.437, -0.233, 10.046], [-1.15, 1.794, 10.117], [-0.106, 6.205, 10.119], [-4.403, 2.223, 10.165], [-0.631, 3.998, 12.462], [-3.849, 4.514, 12.508], [-4.969, -0.08, 12.512], [-7.069, -2.12, 12.512], [-1.747, -0.57, 12.514], [-2.78, 1.969, 12.583], [-6.038, 2.462, 12.584], [-6.57, 0.177, 14.861], [-0.098, 6.277, 14.882], [-2.248, 4.254, 14.862], [-4.406, 2.21, 14.9], [-1.165, 1.706, 14.878], [-3.329, -0.333, 14.874], [-5.485, -2.36, 14.867], [-0.627, 3.994, 17.254], [-1.709, -0.594, 17.266], [-3.86, 4.505, 17.248], [-6.024, 2.46, 17.262], [-2.791, 1.955, 17.25], [-4.94, -0.077, 17.27], [-7.103, -2.111, 17.228]]}, "structure_relaxed_in_r2scan": {"lattice_angstrom": [[0.0, 7.121, 0.0], [-7.553, -3.561, 0.0], [2.321, 2.735, 33.135]], "species": ["Nb", "Nb", "Nb", "Nb", "Nb", "Nb", "Nb", "Nb", "Nb", "Nb", "Nb", "Nb", "Nb", "Nb", "C", "C", "C", "C", "C", "C", "C", "C", "C", "C", "C", "C", "C", "C", "C", "C", "C", "C", "C", "C", "C", "C", "C", "C", "C", "C", "C", "C", "C", "C", "C", "C", "C", "C", "C", "C", "C", "C", "C", "C", "C", "C", "C", "C", "C", "C", "C", "C", "C", "C", "C", "C", "C", "C", "C", "C", "C", "C", "C", "C", "C", "C", "C", "C", "C", "C", "C", "C", "C", "C", "C", "C", "C", "C", "C", "C", "C", "C", "C", "C", "C", "C", "C", "C", "C", "C", "C", "C", "C", "C", "C", "C", "C", "C", "C", "C", "C", "C", "C", "C", "C", "C", "C", "C", "C", "C", "C", "C", "C", "C", "C", "C", "C", "C", "C", "C", "C", "C", "C", "C", "C", "C", "C", "C", "C", "C", "C", "C", "C", "C", "C", "C", "C", "C", "C", "C", "C", "C", "C", "C", "C", "C", "C", "C", "C", "C", "C", "C", "C", "C", "C", "C", "C", "C", "C", "C", "C", "C", "C", "C", "C", "C", "C", "C", "C", "C", "C", "C", "C", "C", "C", "C", "C", "C", "C", "C", "C", "C", "C", "C", "Nb", "Nb", "Nb", "Nb", "Nb", "Nb", "Nb", "Nb", "Nb", "Nb", "Nb", "Nb", "Nb", "Nb", "Nb", "Nb", "Nb", "Nb", "Nb", "Nb", "Nb", "Nb", "Nb", "Nb", "Nb", "Nb", "Nb", "Nb"], "cartesian_positions_angstrom": [[-3.503, -1.064, -13.751], [-0.278, 5.57, -13.746], [-6.777, -0.527, -13.693], [-4.563, 1.484, -13.715], [-2.448, 3.52, -13.719], [-1.332, 0.983, -13.707], [-5.669, 4.042, -13.682], [-1.896, 5.812, -11.44], [-5.214, -0.859, -11.363], [-6.139, 1.836, -11.382], [-2.857, 1.14, -11.302], [-0.939, 3.365, -11.291], [-4.035, 3.72, -11.28], [-7.31, -2.763, -11.268], [-7.541, 2.638, -9.461], [-3.789, -1.746, -9.459], [-2.524, 2.648, -9.446], [-1.255, 1.806, -9.442], [-6.298, -1.742, -9.417], [-5.029, 2.633, -9.424], [-3.784, 1.802, -9.39], [-7.547, -0.913, -9.399], [-2.532, -0.902, -9.399], [-1.246, 5.354, -9.406], [-5.033, -0.909, -9.313], [-6.293, 1.795, -9.325], [-3.782, 4.44, -8.209], [-1.256, 0.874, -8.208], [-2.52, 3.578, -8.207], [-7.547, 3.568, -8.211], [-5.041, 3.572, -8.202], [-6.29, -2.682, -8.2], [-2.513, 0.008, -8.193], [-1.261, 4.443, -8.196], [-3.77, 0.88, -8.176], [-7.557, 0.011, -8.178], [-5.031, 0.016, -8.157], [-6.296, 0.875, -8.162], [-3.775, -1.779, -6.933], [-1.258, 1.784, -6.938], [0.002, 6.23, -6.933], [-2.52, 2.67, -6.935], [-2.516, -0.889, -6.922], [-3.778, 1.784, -6.923], [-1.26, 5.345, -6.927], [-5.037, 2.675, -6.925], [-6.292, -1.779, -6.927], [-7.554, -0.891, -6.922], [-5.032, -0.89, -6.906], [-6.294, 1.78, -6.911], [-2.516, 3.565, -5.672], [-0.003, 7.125, -5.672], [-3.775, 4.452, -5.669], [-2.515, 0.004, -5.664], [-1.259, 0.895, -5.671], [-5.036, 3.566, -5.666], [-3.774, 0.892, -5.662], [-1.26, 4.456, -5.667], [-6.296, -2.668, -5.668], [-7.557, 0.002, -5.661], [-5.036, 0.005, -5.658], [-6.298, 0.893, -5.657], [-2.519, 2.673, -4.411], [-3.775, 1.781, -4.405], [-2.517, -0.89, -4.407], [-3.777, -1.779, -4.406], [-1.257, 5.344, -4.405], [0.002, 6.234, -4.41], [-6.292, -1.78, -4.406], [-1.26, 1.783, -4.407], [-5.034, 2.672, -4.406], [-7.553, -0.891, -4.406], [-5.034, -0.887, -4.405], [-6.294, 1.782, -4.402], [0.0, 0.0, -3.147], [-1.259, 4.451, -3.147], [0.0, 3.561, -3.147], [-1.259, 0.89, -3.147], [-5.036, 3.561, -3.147], [-6.294, 0.89, -3.147], [-5.036, 0.0, -3.147], [-6.294, -2.67, -3.147], [-2.518, 3.561, -3.147], [-3.777, 0.89, -3.147], [-2.518, 0.0, -3.147], [-3.777, 4.451, -3.147], [-6.294, -1.78, -1.888], [0.0, 6.231, -1.888], [-6.294, 1.78, -1.888], [0.0, 2.67, -1.888], [-3.777, -1.78, -1.888], [-5.036, 2.67, -1.888], [-3.777, 1.78, -1.888], [-5.036, -0.89, -1.888], [-1.259, 5.341, -1.888], [-2.518, 2.67, -1.888], [-1.259, 1.78, -1.888], [-2.518, -0.89, -1.888], [-5.036, 0.0, -0.629], [-6.294, -2.67, -0.629], [-5.036, 3.561, -0.629], [-6.294, 0.89, -0.629], [-2.518, 0.0, -0.629], [-3.777, 4.451, -0.629], [-2.518, 3.561, -0.629], [-3.777, 0.89, -0.629], [0.0, 0.0, -0.629], [-1.259, 4.451, -0.629], [0.0, 3.561, -0.629], [-1.259, 0.89, -0.629], [-3.777, 1.78, 0.629], [-5.036, -0.89, 0.629], [-3.777, -1.78, 0.629], [-5.036, 2.67, 0.629], [-1.259, 1.78, 0.629], [-2.518, -0.89, 0.629], [-1.259, 5.341, 0.629], [-2.518, 2.67, 0.629], [-6.294, -1.78, 0.629], [-7.553, 2.67, 0.629], [-6.294, 1.78, 0.629], [-7.553, -0.89, 0.629], [-2.518, 3.561, 1.888], [-3.777, 0.89, 1.888], [-2.518, 0.0, 1.888], [-3.777, 4.451, 1.888], [0.0, 3.561, 1.888], [-1.259, 0.89, 1.888], [0.0, 0.0, 1.888], [-1.259, 4.451, 1.888], [-5.036, 0.0, 1.888], [-6.294, -2.67, 1.888], [-5.036, 3.561, 1.888], [-6.294, 0.89, 1.888], [-1.259, 5.341, 3.147], [-2.518, 2.67, 3.147], [-1.259, 1.78, 3.147], [-2.518, -0.89, 3.147], [-6.294, 1.78, 3.147], [-7.553, -0.89, 3.147], [-6.294, -1.78, 3.147], [-7.553, 2.67, 3.147], [-3.777, 1.78, 3.147], [-5.036, -0.89, 3.147], [-3.777, -1.78, 3.147], [-5.036, 2.67, 3.147], [-7.552, -3.563, 4.401], [-1.259, 0.888, 4.397], [-2.517, -0.003, 4.405], [-6.293, -2.67, 4.403], [-5.037, 3.558, 4.409], [-3.78, 4.448, 4.41], [-1.258, 4.447, 4.406], [-3.775, 0.887, 4.406], [-7.551, -0.001, 4.41], [-5.033, -0.002, 4.412], [-2.52, 3.562, 4.411], [-6.291, 0.887, 4.41], [-1.26, 1.78, 5.646], [0.001, 6.227, 5.651], [-2.518, -0.897, 5.664], [-6.293, -1.778, 5.664], [-5.032, 2.665, 5.667], [-1.257, 5.336, 5.666], [-7.555, -0.889, 5.67], [-6.293, 1.78, 5.673], [-3.775, 5.339, 5.675], [-3.776, 1.779, 5.664], [-2.517, 2.669, 5.674], [-5.035, -0.894, 5.678], [-1.26, 0.876, 6.898], [-7.551, -3.548, 6.902], [-2.52, 0.01, 6.916], [-6.292, -2.679, 6.919], [-3.777, 0.883, 6.935], [-5.036, 3.568, 6.935], [-1.256, 4.439, 6.943], [-0.004, 3.576, 6.942], [-6.297, 0.882, 6.952], [-3.777, 4.434, 6.949], [-2.515, 3.571, 6.948], [-5.034, 0.017, 6.948], [-1.261, 1.802, 8.052], [-0.001, 6.217, 8.067], [-3.762, 1.794, 8.14], [-5.049, 2.659, 8.146], [-2.51, -0.912, 8.13], [-6.3, -1.754, 8.14], [-1.266, 5.378, 8.165], [0.003, 2.633, 8.158], [-3.77, -1.757, 8.187], [-5.039, -0.914, 8.182], [-6.307, 1.813, 8.202], [-2.505, 2.637, 8.199], [-6.541, 0.087, 10.009], [-2.264, 4.285, 10.02], [-5.358, -2.48, 10.03], [-3.44, -0.255, 10.044], [-1.085, 1.743, 10.102], [-0.16, 6.17, 10.124], [-4.408, 2.191, 10.18], [-0.629, 3.962, 12.423], [-3.85, 4.484, 12.46], [-4.965, -0.1, 12.449], [-7.074, -2.149, 12.433], [-1.735, -0.6, 12.457], [-2.795, 1.947, 12.492], [-6.02, 2.434, 12.488], [-6.567, 0.164, 14.754], [-0.103, 6.253, 14.756], [-2.257, 4.211, 14.762], [-4.413, 2.188, 14.783], [-1.166, 1.682, 14.751], [-3.333, -0.359, 14.761], [-5.486, -2.382, 14.757], [-0.644, 3.978, 17.114], [-1.72, -0.593, 17.113], [-3.874, 4.488, 17.119], [-6.044, 2.441, 17.118], [-2.81, 1.938, 17.125], [-4.963, -0.106, 17.121], [-7.117, -2.13, 17.092]]}}, {"contact_face": "(110)", "contact_strains_percent": [6.7, -6.6], "area_angstrom2": 53.8, "formula": "C156Nb42", "electron_barrier_eV": 4.36, "hole_barrier_eV": 0.93, "interface_energy_J_per_m2": 2.78, "k_mesh": [4, 4, 1], "largest_force_eV_per_angstrom": 0.226, "relaxation_settled": true, "thickest_mixed_layer_angstrom": 0.0, "contact_atoms": 42, "contact_atoms_over_3.6_angstrom_from_the_semiconductors": 28, "structure_from_the_learned_potential": {"lattice_angstrom": [[2.518, 7.121, 0.0], [-7.553, 0.0, 0.0], [-1.285, -2.042, 30.838]], "species": ["Nb", "Nb", "Nb", "Nb", "Nb", "Nb", "Nb", "Nb", "Nb", "Nb", "Nb", "Nb", "Nb", "Nb", "C", "C", "C", "C", "C", "C", "C", "C", "C", "C", "C", "C", "C", "C", "C", "C", "C", "C", "C", "C", "C", "C", "C", "C", "C", "C", "C", "C", "C", "C", "C", "C", "C", "C", "C", "C", "C", "C", "C", "C", "C", "C", "C", "C", "C", "C", "C", "C", "C", "C", "C", "C", "C", "C", "C", "C", "C", "C", "C", "C", "C", "C", "C", "C", "C", "C", "C", "C", "C", "C", "C", "C", "C", "C", "C", "C", "C", "C", "C", "C", "C", "C", "C", "C", "C", "C", "C", "C", "C", "C", "C", "C", "C", "C", "C", "C", "C", "C", "C", "C", "C", "C", "C", "C", "C", "C", "C", "C", "C", "C", "C", "C", "C", "C", "C", "C", "C", "C", "C", "C", "C", "C", "C", "C", "C", "C", "C", "C", "C", "C", "C", "C", "C", "C", "C", "C", "C", "C", "C", "C", "C", "C", "C", "C", "C", "C", "C", "C", "C", "C", "C", "C", "C", "C", "C", "C", "Nb", "Nb", "Nb", "Nb", "Nb", "Nb", "Nb", "Nb", "Nb", "Nb", "Nb", "Nb", "Nb", "Nb", "Nb", "Nb", "Nb", "Nb", "Nb", "Nb", "Nb", "Nb", "Nb", "Nb", "Nb", "Nb", "Nb", "Nb"], "cartesian_positions_angstrom": [[-1.244, 1.997, -12.552], [-1.267, 5.04, -12.55], [1.306, 6.024, -12.522], [-3.797, 0.96, -12.51], [-6.247, 2.944, -12.478], [-3.757, 7.02, -12.452], [-3.789, 3.997, -12.447], [-2.544, 0.032, -10.167], [0.006, 4.089, -10.155], [0.005, 0.978, -10.118], [-2.456, 2.923, -10.091], [-2.439, 5.888, -10.037], [-5.014, 5.047, -9.978], [-4.993, 1.895, -9.953], [-5.035, 3.55, -8.194], [-5.024, 0.038, -8.19], [-1.266, 4.412, -8.186], [-3.761, 0.878, -8.176], [-1.254, 0.852, -8.171], [-6.288, 0.872, -8.168], [1.264, 4.419, -8.157], [-5.027, 7.123, -8.163], [-3.773, 4.421, -8.149], [0.008, 3.586, -8.114], [-2.508, 0.037, -8.087], [-2.522, 3.59, -8.091], [-1.254, 5.356, -6.939], [-5.029, 6.215, -6.937], [-1.256, 1.798, -6.941], [1.253, 5.36, -6.932], [-5.023, 2.656, -6.932], [-6.29, 1.792, -6.933], [-2.507, 6.232, -6.934], [-0.004, 6.228, -6.917], [-3.768, 5.356, -6.921], [-3.758, 1.797, -6.927], [0.006, 2.652, -6.934], [-2.514, 2.668, -6.905], [-5.027, 7.127, -5.67], [-6.294, 0.91, -5.658], [1.257, 4.452, -5.676], [-1.251, 0.892, -5.676], [-5.038, 3.563, -5.67], [-1.254, 4.453, -5.663], [-3.785, 0.89, -5.669], [-0.001, 3.559, -5.672], [-5.044, 0.004, -5.668], [-0.001, 7.129, -5.65], [-3.77, 4.442, -5.66], [-2.505, 3.556, -5.647], [-6.293, 1.795, -4.395], [-1.258, 1.78, -4.407], [-5.036, 6.23, -4.412], [-3.772, 1.777, -4.406], [-5.025, 2.669, -4.41], [-0.004, 2.674, -4.412], [0.004, 6.234, -4.403], [1.258, 5.339, -4.41], [-2.516, 2.667, -4.397], [-3.779, 5.341, -4.407], [-1.258, 5.352, -4.407], [-2.522, 6.232, -4.408], [-2.518, 0.0, -3.147], [-1.259, 4.451, -3.147], [-2.518, 3.561, -3.147], [-3.777, 0.89, -3.147], [-7.553, 0.0, -3.147], [1.259, 4.451, -3.147], [0.0, 3.561, -3.147], [-1.259, 0.89, -3.147], [-5.036, 0.0, -3.147], [-3.777, 4.451, -3.147], [-5.036, 3.561, -3.147], [-6.294, 0.89, -3.147], [-1.259, 1.78, -1.888], [0.0, 6.231, -1.888], [-1.259, 5.341, -1.888], [-2.518, 2.67, -1.888], [-6.294, 1.78, -1.888], [-5.036, 6.231, -1.888], [1.259, 5.341, -1.888], [0.0, 2.67, -1.888], [-3.777, 1.78, -1.888], [-2.518, 6.231, -1.888], [-3.777, 5.341, -1.888], [-5.036, 2.67, -1.888], [0.0, 3.561, -0.629], [-1.259, 0.89, -0.629], [-2.518, 0.0, -0.629], [-1.259, 4.451, -0.629], [-5.036, 3.561, -0.629], [-6.294, 0.89, -0.629], [0.0, 0.0, -0.629], [1.259, 4.451, -0.629], [-2.518, 3.561, -0.629], [-3.777, 0.89, -0.629], [-5.036, 0.0, -0.629], [-3.777, 4.451, -0.629], [1.259, 5.341, 0.629], [0.0, 2.67, 0.629], [-1.259, 1.78, 0.629], [0.0, 6.231, 0.629], [-3.777, 5.341, 0.629], [-5.036, 2.67, 0.629], [-6.294, 1.78, 0.629], [-5.036, 6.231, 0.629], [-1.259, 5.341, 0.629], [-2.518, 2.67, 0.629], [-3.777, 1.78, 0.629], [-2.518, 6.231, 0.629], [-7.553, 0.0, 1.888], [1.259, 4.451, 1.888], [0.0, 3.561, 1.888], [-1.259, 0.89, 1.888], [-5.036, 0.0, 1.888], [-3.777, 4.451, 1.888], [-5.036, 3.561, 1.888], [-6.294, 0.89, 1.888], [-2.518, 0.0, 1.888], [-1.259, 4.451, 1.888], [-2.518, 3.561, 1.888], [-3.777, 0.89, 1.888], [-6.294, 1.78, 3.147], [-5.036, 6.231, 3.147], [1.259, 5.341, 3.147], [0.0, 2.67, 3.147], [-3.777, 1.78, 3.147], [-2.518, 6.231, 3.147], [-3.777, 5.341, 3.147], [-5.036, 2.67, 3.147], [-1.259, 1.78, 3.147], [0.0, 6.231, 3.147], [-1.259, 5.341, 3.147], [-2.518, 2.67, 3.147], [-2.515, 3.556, 4.395], [-2.522, -0.008, 4.405], [0.004, 3.563, 4.407], [-3.77, 4.452, 4.407], [-1.26, 4.449, 4.419], [-5.025, 3.56, 4.416], [-5.04, 0.007, 4.413], [-3.777, 0.887, 4.407], [-6.301, 0.895, 4.409], [1.269, 4.447, 4.409], [-1.262, 0.884, 4.416], [-0.001, 0.003, 4.408], [-2.509, 2.668, 5.654], [-0.001, 6.213, 5.673], [0.006, 2.656, 5.675], [-3.758, 1.798, 5.667], [-3.775, 5.352, 5.676], [1.259, 5.346, 5.675], [-6.291, 1.786, 5.677], [-5.026, 2.656, 5.684], [-1.252, 1.792, 5.685], [-5.031, 6.215, 5.678], [-1.267, 5.365, 5.692], [-2.521, 6.239, 5.685], [-2.526, 3.585, 6.843], [-2.519, 0.03, 6.838], [0.002, 3.588, 6.86], [-3.772, 4.424, 6.906], [1.258, 4.419, 6.91], [-5.032, 7.121, 6.909], [-1.263, 0.846, 6.92], [-6.292, 0.871, 6.916], [-3.77, 0.878, 6.921], [-1.271, 4.412, 6.936], [-5.03, 0.034, 6.945], [-5.036, 3.556, 6.941], [-5.002, 1.89, 8.7], [-5.019, 5.042, 8.729], [-2.443, 5.884, 8.79], [-2.463, 2.917, 8.843], [-0.002, 0.966, 8.869], [-0.002, 4.078, 8.905], [-2.55, 0.026, 8.918], [-3.805, 3.987, 11.2], [-3.772, 7.013, 11.208], [-6.263, 2.935, 11.231], [-3.812, 0.947, 11.262], [1.29, 6.013, 11.275], [-1.283, 5.027, 11.301], [-1.26, 1.986, 11.306], [-5.046, 1.953, 13.6], [-5.045, 4.997, 13.599], [-0.003, 3.986, 13.615], [-2.525, 2.978, 13.608], [-0.005, 0.925, 13.612], [-0.001, 7.045, 13.616], [-2.528, 6.027, 13.607], [-6.307, 2.961, 15.995], [1.249, 6.014, 15.984], [-1.263, 5.012, 15.975], [-3.791, 3.993, 15.979], [-1.264, 1.954, 15.98], [-3.787, 0.944, 15.978], [-3.792, 7.038, 15.993]]}, "structure_relaxed_in_r2scan": {"lattice_angstrom": [[2.518, 7.121, 0.0], [-7.553, 0.0, 0.0], [-1.259, -1.994, 30.61]], "species": ["Nb", "Nb", "Nb", "Nb", "Nb", "Nb", "Nb", "Nb", "Nb", "Nb", "Nb", "Nb", "Nb", "Nb", "C", "C", "C", "C", "C", "C", "C", "C", "C", "C", "C", "C", "C", "C", "C", "C", "C", "C", "C", "C", "C", "C", "C", "C", "C", "C", "C", "C", "C", "C", "C", "C", "C", "C", "C", "C", "C", "C", "C", "C", "C", "C", "C", "C", "C", "C", "C", "C", "C", "C", "C", "C", "C", "C", "C", "C", "C", "C", "C", "C", "C", "C", "C", "C", "C", "C", "C", "C", "C", "C", "C", "C", "C", "C", "C", "C", "C", "C", "C", "C", "C", "C", "C", "C", "C", "C", "C", "C", "C", "C", "C", "C", "C", "C", "C", "C", "C", "C", "C", "C", "C", "C", "C", "C", "C", "C", "C", "C", "C", "C", "C", "C", "C", "C", "C", "C", "C", "C", "C", "C", "C", "C", "C", "C", "C", "C", "C", "C", "C", "C", "C", "C", "C", "C", "C", "C", "C", "C", "C", "C", "C", "C", "C", "C", "C", "C", "C", "C", "C", "C", "C", "C", "C", "C", "C", "C", "Nb", "Nb", "Nb", "Nb", "Nb", "Nb", "Nb", "Nb", "Nb", "Nb", "Nb", "Nb", "Nb", "Nb", "Nb", "Nb", "Nb", "Nb", "Nb", "Nb", "Nb", "Nb", "Nb", "Nb", "Nb", "Nb", "Nb", "Nb"], "cartesian_positions_angstrom": [[-1.253, 1.951, -12.485], [-1.284, 4.965, -12.471], [1.319, 5.98, -12.476], [-3.832, 0.864, -12.431], [-6.27, 2.893, -12.454], [-3.774, 7.003, -12.436], [-3.83, 3.95, -12.413], [-2.576, -0.061, -10.121], [-0.046, 4.035, -10.189], [-0.028, 0.924, -10.132], [-2.455, 2.83, -10.067], [-2.48, 5.832, -10.036], [-5.036, 4.982, -9.978], [-5.012, 1.823, -9.939], [-5.026, 3.565, -8.201], [-5.024, 0.037, -8.196], [-1.277, 4.411, -8.183], [-3.761, 0.878, -8.153], [-1.268, 0.844, -8.16], [-6.283, 0.878, -8.167], [1.254, 4.41, -8.15], [-5.025, 7.12, -8.164], [-3.761, 4.437, -8.158], [-0.003, 3.582, -8.119], [-2.511, 0.028, -8.063], [-2.527, 3.584, -8.084], [-1.257, 5.354, -6.945], [-5.028, 6.214, -6.94], [-1.256, 1.792, -6.942], [1.262, 5.344, -6.938], [-5.027, 2.658, -6.937], [-6.291, 1.787, -6.94], [-2.51, 6.23, -6.932], [0.001, 6.213, -6.916], [-3.768, 5.353, -6.931], [-3.766, 1.792, -6.924], [0.003, 2.653, -6.936], [-2.519, 2.661, -6.904], [-5.033, 7.12, -5.672], [-6.29, 0.888, -5.67], [1.264, 4.446, -5.668], [-1.255, 0.886, -5.675], [-5.031, 3.561, -5.677], [-1.261, 4.448, -5.674], [-3.777, 0.887, -5.662], [-0.0, 3.561, -5.667], [-5.032, -0.002, -5.667], [0.001, 7.119, -5.653], [-3.77, 4.45, -5.664], [-2.514, 3.555, -5.649], [-6.289, 1.777, -4.41], [-1.253, 1.776, -4.411], [-5.032, 6.229, -4.408], [-3.774, 1.78, -4.406], [-5.032, 2.67, -4.41], [0.005, 2.667, -4.408], [0.004, 6.231, -4.402], [1.262, 5.339, -4.407], [-2.512, 2.667, -4.397], [-3.774, 5.341, -4.407], [-1.252, 5.339, -4.41], [-2.512, 6.225, -4.403], [-2.518, 0.0, -3.147], [-1.259, 4.451, -3.147], [-2.518, 3.561, -3.147], [-3.777, 0.89, -3.147], [-7.553, 0.0, -3.147], [1.259, 4.451, -3.147], [0.0, 3.561, -3.147], [-1.259, 0.89, -3.147], [-5.036, 0.0, -3.147], [-3.777, 4.451, -3.147], [-5.036, 3.561, -3.147], [-6.294, 0.89, -3.147], [-1.259, 1.78, -1.888], [0.0, 6.231, -1.888], [-1.259, 5.341, -1.888], [-2.518, 2.67, -1.888], [-6.294, 1.78, -1.888], [-5.036, 6.231, -1.888], [1.259, 5.341, -1.888], [0.0, 2.67, -1.888], [-3.777, 1.78, -1.888], [-2.518, 6.231, -1.888], [-3.777, 5.341, -1.888], [-5.036, 2.67, -1.888], [0.0, 3.561, -0.629], [-1.259, 0.89, -0.629], [-2.518, 0.0, -0.629], [-1.259, 4.451, -0.629], [-5.036, 3.561, -0.629], [-6.294, 0.89, -0.629], [0.0, 0.0, -0.629], [1.259, 4.451, -0.629], [-2.518, 3.561, -0.629], [-3.777, 0.89, -0.629], [-5.036, 0.0, -0.629], [-3.777, 4.451, -0.629], [1.259, 5.341, 0.629], [0.0, 2.67, 0.629], [-1.259, 1.78, 0.629], [0.0, 6.231, 0.629], [-3.777, 5.341, 0.629], [-5.036, 2.67, 0.629], [-6.294, 1.78, 0.629], [-5.036, 6.231, 0.629], [-1.259, 5.341, 0.629], [-2.518, 2.67, 0.629], [-3.777, 1.78, 0.629], [-2.518, 6.231, 0.629], [-7.553, 0.0, 1.888], [1.259, 4.451, 1.888], [0.0, 3.561, 1.888], [-1.259, 0.89, 1.888], [-5.036, 0.0, 1.888], [-3.777, 4.451, 1.888], [-5.036, 3.561, 1.888], [-6.294, 0.89, 1.888], [-2.518, 0.0, 1.888], [-1.259, 4.451, 1.888], [-2.518, 3.561, 1.888], [-3.777, 0.89, 1.888], [-6.294, 1.78, 3.147], [-5.036, 6.231, 3.147], [1.259, 5.341, 3.147], [0.0, 2.67, 3.147], [-3.777, 1.78, 3.147], [-2.518, 6.231, 3.147], [-3.777, 5.341, 3.147], [-5.036, 2.67, 3.147], [-1.259, 1.78, 3.147], [0.0, 6.231, 3.147], [-1.259, 5.341, 3.147], [-2.518, 2.67, 3.147], [-2.521, 3.558, 4.395], [-2.519, -0.006, 4.397], [-0.003, 3.561, 4.408], [-3.776, 4.453, 4.406], [-1.265, 4.447, 4.412], [-5.037, 3.565, 4.413], [-5.031, 0.003, 4.412], [-3.774, 0.89, 4.404], [-6.291, 0.89, 4.408], [1.257, 4.45, 4.409], [-1.259, 0.885, 4.409], [0.001, 0.002, 4.411], [-2.517, 2.661, 5.647], [-0.004, 6.212, 5.661], [0.001, 2.656, 5.679], [-3.766, 1.793, 5.667], [-3.772, 5.357, 5.671], [1.258, 5.346, 5.679], [-6.291, 1.79, 5.678], [-5.026, 2.663, 5.675], [-1.256, 1.789, 5.678], [-5.032, 6.218, 5.679], [-1.262, 5.354, 5.681], [-2.514, 6.232, 5.674], [-2.525, 3.587, 6.823], [-2.508, 0.031, 6.806], [0.002, 3.581, 6.865], [-3.759, 4.44, 6.897], [1.257, 4.416, 6.894], [-5.023, 7.122, 6.906], [-1.265, 0.846, 6.897], [-6.283, 0.881, 6.907], [-3.762, 0.878, 6.898], [-1.274, 4.411, 6.922], [-5.026, 0.039, 6.931], [-5.025, 3.57, 6.944], [-5.006, 1.859, 8.684], [-5.031, 5.018, 8.712], [-2.476, 5.867, 8.784], [-2.458, 2.87, 8.813], [-0.025, 0.966, 8.86], [-0.04, 4.069, 8.93], [-2.58, -0.022, 8.866], [-3.838, 3.97, 11.147], [-3.788, 7.04, 11.176], [-6.276, 2.936, 11.188], [-3.832, 0.899, 11.168], [1.312, 6.002, 11.219], [-1.281, 5.014, 11.218], [-1.242, 1.984, 11.232], [-5.048, 1.972, 13.52], [-5.043, 5.002, 13.511], [-0.034, 3.98, 13.522], [-2.548, 2.966, 13.47], [-0.024, 0.906, 13.512], [-0.023, 7.045, 13.496], [-2.526, 6.025, 13.512], [-6.313, 2.962, 15.841], [1.23, 5.997, 15.823], [-1.274, 5.012, 15.872], [-3.778, 3.998, 15.837], [-1.282, 1.944, 15.823], [-3.791, 0.938, 15.853], [-3.785, 7.067, 15.842]]}}, {"contact_face": "(100)", "contact_strains_percent": [2.3, -3.6], "area_angstrom2": 53.8, "formula": "C149Nb40", "electron_barrier_eV": 4.37, "hole_barrier_eV": 0.93, "interface_energy_J_per_m2": 3.31, "k_mesh": [4, 4, 1], "largest_force_eV_per_angstrom": 0.202, "relaxation_settled": true, "thickest_mixed_layer_angstrom": 0.4, "contact_atoms": 40, "contact_atoms_over_3.6_angstrom_from_the_semiconductors": 25, "structure_from_the_learned_potential": {"lattice_angstrom": [[0.0, 7.121, 0.0], [-7.553, 0.0, 0.0], [-2.136, 2.051, 29.594]], "species": ["Nb", "Nb", "Nb", "Nb", "Nb", "C", "Nb", "Nb", "Nb", "Nb", "Nb", "C", "C", "C", "C", "C", "C", "C", "C", "C", "C", "C", "C", "C", "C", "C", "C", "C", "C", "C", "C", "C", "C", "C", "C", "C", "C", "C", "C", "C", "C", "C", "C", "C", "C", "C", "C", "C", "C", "C", "C", "C", "C", "C", "C", "C", "C", "C", "C", "C", "C", "C", "C", "C", "C", "C", "C", "C", "C", "C", "C", "C", "C", "C", "C", "C", "C", "C", "C", "C", "C", "C", "C", "C", "C", "C", "C", "C", "C", "C", "C", "C", "C", "C", "C", "C", "C", "C", "C", "C", "C", "C", "C", "C", "C", "C", "C", "C", "C", "C", "C", "C", "C", "C", "C", "C", "C", "C", "C", "C", "C", "C", "C", "C", "C", "C", "C", "C", "C", "C", "C", "C", "C", "C", "C", "C", "C", "C", "C", "C", "C", "C", "C", "C", "C", "C", "C", "C", "C", "C", "C", "C", "C", "C", "C", "C", "C", "C", "C", "Nb", "Nb", "Nb", "Nb", "Nb", "Nb", "Nb", "Nb", "Nb", "Nb", "Nb", "Nb", "Nb", "Nb", "Nb", "Nb", "Nb", "Nb", "Nb", "Nb", "Nb", "Nb", "Nb", "Nb", "Nb", "Nb", "Nb", "Nb", "Nb", "Nb"], "cartesian_positions_angstrom": [[-1.332, 3.583, -11.165], [-7.324, 0.662, -10.732], [-2.806, 6.462, -10.667], [-5.701, 5.038, -10.483], [-4.42, 2.322, -10.457], [-1.264, 3.599, -9.148], [-0.433, 5.617, -8.96], [-3.084, 4.466, -8.636], [-7.022, 2.624, -8.879], [-2.289, 1.612, -8.859], [-4.934, 0.236, -8.699], [-2.628, 6.678, -8.421], [-6.134, 4.598, -8.233], [-5.104, 3.564, -8.327], [-2.536, 6.183, -6.96], [-6.272, 5.355, -6.913], [-5.018, 2.667, -6.977], [-3.776, 1.787, -6.95], [-6.271, 1.791, -6.915], [-1.256, 1.848, -6.898], [-7.569, 6.18, -6.892], [-5.012, 6.209, -6.847], [-2.542, 2.677, -6.917], [-3.796, 5.356, -6.8], [-7.531, 2.622, -6.82], [-1.262, 5.352, -6.867], [-1.267, 0.878, -5.704], [-2.533, 0.016, -5.694], [-7.555, 0.002, -5.707], [-1.259, 4.429, -5.67], [-2.52, 3.57, -5.654], [-6.285, 0.874, -5.684], [-3.79, 0.888, -5.677], [-6.284, 4.44, -5.656], [-7.538, 3.575, -5.652], [-5.032, 3.565, -5.674], [-3.774, 4.442, -5.624], [-5.035, 7.12, -5.65], [-2.519, 6.23, -4.42], [-6.293, 5.336, -4.414], [-6.304, 1.775, -4.408], [-1.262, 1.777, -4.408], [0.001, 6.23, -4.42], [-2.523, 2.661, -4.408], [-1.261, 5.336, -4.41], [-5.043, 2.668, -4.416], [-3.781, 1.781, -4.412], [-3.781, 5.336, -4.383], [-5.039, 6.235, -4.389], [-7.554, 2.676, -4.388], [0.0, 0.0, -3.147], [-1.259, 4.451, -3.147], [0.0, 3.561, -3.147], [-1.259, 0.89, -3.147], [-5.036, 0.0, -3.147], [-6.294, 4.451, -3.147], [-5.036, 3.561, -3.147], [-6.294, 0.89, -3.147], [-2.518, 0.0, -3.147], [-3.777, 4.451, -3.147], [-2.518, 3.561, -3.147], [-3.777, 0.89, -3.147], [-6.294, 1.78, -1.888], [0.0, 6.231, -1.888], [-6.294, 5.341, -1.888], [0.0, 2.67, -1.888], [-3.777, 1.78, -1.888], [-5.036, 6.231, -1.888], [-3.777, 5.341, -1.888], [-5.036, 2.67, -1.888], [-1.259, 1.78, -1.888], [-2.518, 6.231, -1.888], [-1.259, 5.341, -1.888], [-2.518, 2.67, -1.888], [-5.036, 3.561, -0.629], [-6.294, 0.89, -0.629], [-5.036, 0.0, -0.629], [-6.294, 4.451, -0.629], [-2.518, 3.561, -0.629], [-3.777, 0.89, -0.629], [-2.518, 0.0, -0.629], [-3.777, 4.451, -0.629], [0.0, 3.561, -0.629], [-1.259, 0.89, -0.629], [0.0, 0.0, -0.629], [-1.259, 4.451, -0.629], [-3.777, 5.341, 0.629], [-5.036, 2.67, 0.629], [-3.777, 1.78, 0.629], [-5.036, 6.231, 0.629], [-1.259, 5.341, 0.629], [-2.518, 2.67, 0.629], [-1.259, 1.78, 0.629], [-2.518, 6.231, 0.629], [-6.294, 5.341, 0.629], [-7.553, 2.67, 0.629], [-6.294, 1.78, 0.629], [-7.553, 6.231, 0.629], [-2.518, 0.0, 1.888], [-3.777, 4.451, 1.888], [-2.518, 3.561, 1.888], [-3.777, 0.89, 1.888], [0.0, 0.0, 1.888], [-1.259, 4.451, 1.888], [0.0, 3.561, 1.888], [-1.259, 0.89, 1.888], [-5.036, 0.0, 1.888], [-6.294, 4.451, 1.888], [-5.036, 3.561, 1.888], [-6.294, 0.89, 1.888], [-1.259, 1.78, 3.147], [-2.518, 6.231, 3.147], [-1.259, 5.341, 3.147], [-2.518, 2.67, 3.147], [-6.294, 1.78, 3.147], [-7.553, 6.231, 3.147], [-6.294, 5.341, 3.147], [-7.553, 2.67, 3.147], [-3.777, 1.78, 3.147], [-5.036, 6.231, 3.147], [-3.777, 5.341, 3.147], [-5.036, 2.67, 3.147], [-2.516, 3.564, 4.393], [-7.568, -0.004, 4.394], [-6.291, 4.457, 4.397], [-3.776, 4.454, 4.407], [-5.036, 0.007, 4.401], [-1.266, 0.896, 4.408], [-7.554, 3.566, 4.399], [-2.518, 0.001, 4.404], [-6.304, 0.883, 4.403], [-3.776, 0.892, 4.397], [-5.034, 3.562, 4.415], [-1.259, 4.461, 4.424], [-2.535, 2.674, 5.645], [-7.56, 6.23, 5.651], [-6.3, 5.366, 5.651], [-3.777, 5.342, 5.674], [-1.273, 1.798, 5.667], [-3.776, 1.792, 5.652], [-1.268, 5.365, 5.683], [-5.026, 6.212, 5.669], [-6.3, 1.784, 5.673], [-0.011, 2.661, 5.673], [-2.516, 6.236, 5.68], [-5.044, 2.652, 5.684], [-6.325, 4.421, 6.81], [-7.543, 0.048, 6.815], [-2.559, 3.585, 6.844], [-5.004, 0.032, 6.878], [-0.022, 3.584, 6.877], [-3.779, 0.868, 6.898], [-6.276, 0.836, 6.906], [-3.797, 4.415, 6.925], [-1.27, 0.904, 6.92], [-2.517, 0.042, 6.932], [-5.081, 3.583, 6.949], [-1.277, 4.433, 6.967], [-1.223, 5.019, 8.39], [-3.406, 5.823, 8.653], [-1.719, 2.766, 8.661], [-5.025, 1.469, 8.696], [-0.558, 7.09, 8.806], [-6.496, 4.103, 8.839], [-5.724, 6.367, 10.488], [-4.138, 3.561, 10.525], [-2.751, 0.681, 10.548], [-1.251, 4.896, 10.602], [-7.232, 2.043, 10.596], [-1.958, 2.77, 12.207], [-0.428, 7.054, 12.189], [-6.471, 4.238, 12.185], [-4.974, 1.392, 12.164], [-3.487, 5.654, 12.193], [-4.228, 3.501, 13.892], [-2.689, 0.67, 13.899], [-1.177, 4.929, 13.896], [-7.23, 2.075, 13.905], [-5.734, 6.364, 13.894], [-6.489, 4.216, 15.588], [-4.969, 1.385, 15.584], [-3.45, 5.643, 15.518], [-1.924, 2.799, 15.572], [-0.397, 7.077, 15.609], [-1.102, 4.903, 17.31], [-7.196, 2.106, 17.33], [-5.782, 6.39, 17.278], [-4.282, 3.434, 17.236], [-2.605, 0.748, 17.248]]}, "structure_relaxed_in_r2scan": {"lattice_angstrom": [[0.0, 7.121, 0.0], [-7.553, 0.0, 0.0], [-2.033, 1.861, 29.444]], "species": ["Nb", "Nb", "Nb", "Nb", "Nb", "C", "Nb", "Nb", "Nb", "Nb", "Nb", "C", "C", "C", "C", "C", "C", "C", "C", "C", "C", "C", "C", "C", "C", "C", "C", "C", "C", "C", "C", "C", "C", "C", "C", "C", "C", "C", "C", "C", "C", "C", "C", "C", "C", "C", "C", "C", "C", "C", "C", "C", "C", "C", "C", "C", "C", "C", "C", "C", "C", "C", "C", "C", "C", "C", "C", "C", "C", "C", "C", "C", "C", "C", "C", "C", "C", "C", "C", "C", "C", "C", "C", "C", "C", "C", "C", "C", "C", "C", "C", "C", "C", "C", "C", "C", "C", "C", "C", "C", "C", "C", "C", "C", "C", "C", "C", "C", "C", "C", "C", "C", "C", "C", "C", "C", "C", "C", "C", "C", "C", "C", "C", "C", "C", "C", "C", "C", "C", "C", "C", "C", "C", "C", "C", "C", "C", "C", "C", "C", "C", "C", "C", "C", "C", "C", "C", "C", "C", "C", "C", "C", "C", "C", "C", "C", "C", "C", "C", "Nb", "Nb", "Nb", "Nb", "Nb", "Nb", "Nb", "Nb", "Nb", "Nb", "Nb", "Nb", "Nb", "Nb", "Nb", "Nb", "Nb", "Nb", "Nb", "Nb", "Nb", "Nb", "Nb", "Nb", "Nb", "Nb", "Nb", "Nb", "Nb", "Nb"], "cartesian_positions_angstrom": [[-1.401, 3.747, -11.118], [-7.442, 0.784, -10.807], [-2.889, 6.63, -10.662], [-5.848, 5.196, -10.554], [-4.51, 2.411, -10.487], [-1.312, 3.686, -9.074], [-0.502, 5.726, -8.978], [-3.212, 4.513, -8.647], [-7.084, 2.643, -8.892], [-2.313, 1.698, -8.853], [-4.983, 0.354, -8.675], [-2.652, 6.682, -8.422], [-6.015, 4.639, -8.294], [-5.116, 3.481, -8.302], [-2.533, 6.196, -6.924], [-6.261, 5.347, -6.928], [-5.035, 2.672, -6.932], [-3.8, 1.786, -6.917], [-6.272, 1.776, -6.91], [-1.266, 1.845, -6.89], [-7.567, 6.174, -6.893], [-5.013, 6.223, -6.848], [-2.563, 2.661, -6.896], [-3.791, 5.357, -6.795], [-7.548, 2.621, -6.828], [-1.263, 5.369, -6.848], [-1.266, 0.883, -5.701], [-2.528, 0.026, -5.693], [-7.552, 0.008, -5.709], [-1.261, 4.426, -5.683], [-2.527, 3.569, -5.663], [-6.292, 0.875, -5.677], [-3.786, 0.884, -5.678], [-6.285, 4.439, -5.67], [-7.542, 3.565, -5.669], [-5.033, 3.566, -5.664], [-3.778, 4.443, -5.621], [-5.04, 7.126, -5.641], [-2.518, 6.237, -4.419], [-6.294, 5.345, -4.411], [-6.297, 1.78, -4.408], [-1.257, 1.783, -4.411], [-0.003, 6.232, -4.418], [-2.519, 2.664, -4.407], [-1.262, 5.344, -4.409], [-5.036, 2.667, -4.408], [-3.778, 1.781, -4.407], [-3.779, 5.345, -4.382], [-5.038, 6.234, -4.391], [-7.551, 2.672, -4.401], [0.0, 0.0, -3.147], [-1.259, 4.451, -3.147], [0.0, 3.561, -3.147], [-1.259, 0.89, -3.147], [-5.036, 0.0, -3.147], [-6.294, 4.451, -3.147], [-5.036, 3.561, -3.147], [-6.294, 0.89, -3.147], [-2.518, 0.0, -3.147], [-3.777, 4.451, -3.147], [-2.518, 3.561, -3.147], [-3.777, 0.89, -3.147], [-6.294, 1.78, -1.888], [0.0, 6.231, -1.888], [-6.294, 5.341, -1.888], [0.0, 2.67, -1.888], [-3.777, 1.78, -1.888], [-5.036, 6.231, -1.888], [-3.777, 5.341, -1.888], [-5.036, 2.67, -1.888], [-1.259, 1.78, -1.888], [-2.518, 6.231, -1.888], [-1.259, 5.341, -1.888], [-2.518, 2.67, -1.888], [-5.036, 3.561, -0.629], [-6.294, 0.89, -0.629], [-5.036, 0.0, -0.629], [-6.294, 4.451, -0.629], [-2.518, 3.561, -0.629], [-3.777, 0.89, -0.629], [-2.518, 0.0, -0.629], [-3.777, 4.451, -0.629], [0.0, 3.561, -0.629], [-1.259, 0.89, -0.629], [0.0, 0.0, -0.629], [-1.259, 4.451, -0.629], [-3.777, 5.341, 0.629], [-5.036, 2.67, 0.629], [-3.777, 1.78, 0.629], [-5.036, 6.231, 0.629], [-1.259, 5.341, 0.629], [-2.518, 2.67, 0.629], [-1.259, 1.78, 0.629], [-2.518, 6.231, 0.629], [-6.294, 5.341, 0.629], [-7.553, 2.67, 0.629], [-6.294, 1.78, 0.629], [-7.553, 6.231, 0.629], [-2.518, 0.0, 1.888], [-3.777, 4.451, 1.888], [-2.518, 3.561, 1.888], [-3.777, 0.89, 1.888], [0.0, 0.0, 1.888], [-1.259, 4.451, 1.888], [0.0, 3.561, 1.888], [-1.259, 0.89, 1.888], [-5.036, 0.0, 1.888], [-6.294, 4.451, 1.888], [-5.036, 3.561, 1.888], [-6.294, 0.89, 1.888], [-1.259, 1.78, 3.147], [-2.518, 6.231, 3.147], [-1.259, 5.341, 3.147], [-2.518, 2.67, 3.147], [-6.294, 1.78, 3.147], [-7.553, 6.231, 3.147], [-6.294, 5.341, 3.147], [-7.553, 2.67, 3.147], [-3.777, 1.78, 3.147], [-5.036, 6.231, 3.147], [-3.777, 5.341, 3.147], [-5.036, 2.67, 3.147], [-2.524, 3.566, 4.39], [-7.558, 0.002, 4.396], [-6.294, 4.451, 4.4], [-3.78, 4.451, 4.403], [-5.036, 0.004, 4.412], [-1.263, 0.888, 4.405], [-7.548, 3.559, 4.405], [-2.518, 0.003, 4.407], [-6.295, 0.888, 4.41], [-3.777, 0.891, 4.412], [-5.037, 3.563, 4.414], [-1.259, 4.444, 4.41], [-2.525, 2.67, 5.647], [-7.556, 6.225, 5.665], [-6.294, 5.354, 5.668], [-3.779, 5.333, 5.67], [-1.26, 1.796, 5.66], [-3.777, 1.801, 5.671], [-1.265, 5.358, 5.66], [-5.027, 6.206, 5.684], [-6.282, 1.786, 5.682], [0.0, 2.651, 5.673], [-2.517, 6.221, 5.68], [-5.039, 2.663, 5.694], [-6.31, 4.41, 6.825], [-7.523, 0.051, 6.826], [-2.562, 3.583, 6.844], [-4.994, 0.018, 6.898], [-0.016, 3.569, 6.868], [-3.776, 0.858, 6.891], [-6.266, 0.841, 6.892], [-3.792, 4.428, 6.926], [-1.266, 0.904, 6.906], [-2.513, 0.033, 6.908], [-5.057, 3.574, 6.958], [-1.265, 4.421, 6.929], [-1.214, 5.031, 8.351], [-3.432, 5.879, 8.66], [-1.593, 2.781, 8.597], [-5.031, 1.468, 8.685], [-0.602, 7.087, 8.815], [-6.509, 4.144, 8.862], [-5.761, 6.4, 10.521], [-4.177, 3.588, 10.477], [-2.78, 0.737, 10.478], [-1.236, 4.941, 10.579], [-7.234, 2.097, 10.557], [-1.987, 2.823, 12.114], [-0.482, 7.091, 12.15], [-6.503, 4.26, 12.166], [-5.004, 1.399, 12.121], [-3.521, 5.658, 12.13], [-4.276, 3.51, 13.761], [-2.735, 0.663, 13.753], [-1.229, 4.926, 13.81], [-7.285, 2.083, 13.814], [-5.781, 6.358, 13.821], [-6.523, 4.207, 15.526], [-5.014, 1.387, 15.444], [-3.502, 5.612, 15.428], [-1.956, 2.771, 15.416], [-0.436, 7.053, 15.484], [-1.14, 4.89, 17.113], [-7.211, 2.07, 17.152], [-5.78, 6.36, 17.161], [-4.277, 3.433, 17.076], [-2.644, 0.706, 17.015]]}}], "run_times": ["structure search with the learned potential PET-MAD, 4 runs (120 to 222 atoms): 683 to 1,342 s each on 16 vCPUs (AMD EPYC).", "r²SCAN relaxation in our DFT code, 3 runs (189 to 222 atoms): 319 to 539 s each on 16 vCPUs (AMD EPYC, Intel Xeon).", "r²SCAN single point in our DFT code (222 atoms): 566 s on 16 vCPUs (Intel Xeon).", "r²SCAN single point in our DFT code, 2 runs (189 to 198 atoms): 184 to 204 s each on 16 vCPUs (Intel Xeon)."]}